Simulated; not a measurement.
{"formula": "CuMn2O6", "space_group": "P-31m", "property": "refractive index and optical absorption", "method": {"name": "r²SCAN+U+rVV10 by independent particles, moved to HSE06's gap, without excitons, local fields, phonons or spin–orbit coupling", "program": "dft", "known_error": "We have no test on magnets, and in our tests on 54 other crystals with direct gaps over 1.2 eV, it missed the refractive index measured below the gap by 3% on average."}, "notes": ["HSE06 can hold up moments and open a false gap in a compound that is really a metal, as many with one d electron or a mixed valence are.", "The onsets share the error of HSE06's gap. In our tests on 44 magnetic insulators of 3d metals, HSE06 missed the measured gap, mostly an edge of absorption, by 0.7 eV on average, and was usually too wide.", "The remaining notes are on the crystal's structure and ground state.", "r²SCAN binds monovalent Cu in oxides too weakly against divalent Cu and the metal, by about 0.1 eV for each Cu atom in our test against measurement. So it makes Cu₂O unstable against CuO and Cu, though the real one is stable.", "r²SCAN+U+rVV10 can choose the wrong magnetic order, or give one to a crystal that really has none."], "caution": "Some of these results are doubtful; see the notes after them.", "values": {"refractive_index_at_long_wavelengths": 3.0, "electronic_permittivity": 9.03, "refractive_index_at_589_nm": 3.46, "refractive_index_at_589_nm_by_polarisation": {"across c": 3.82, "along c": 2.58}, "birefringence_at_long_wavelengths": 0.782, "birefringence_at_589_nm": 1.433, "abbe_number": null, "onset_of_direct_absorption_at_1_per_μm_eV": 1.41, "onset_above_band_gap_eV": 0.19, "onset_of_direct_absorption_at_10_per_μm_eV": 1.72, "direct_absorption_at_589_nm_per_μm": 13, "efficiency_of_an_ideal_solar_cell_0.5_μm_thick_by_direct_absorption_percent": 27.2}, "structure": {"cell": {"a": 4.952, "c": 4.376}, "sites": [["Cu", "1a", 0, 0, 0], ["Mn", "2c", "1/3", "2/3", 0], ["O", "6k", 0.3371, 0, 0.2177]], "relaxed_in": "r²SCAN+U+rVV10 (U = 1.7 eV on Mn)", "starting_structure": "a calculated one from the Alexandria database"}, "ground_state": {"method": "r²SCAN+U+rVV10", "program": "dft", "energy_above_hull_meV_per_atom": 179, "magnetic_order": "antiferromagnetic", "kind_of_order_is_decided_in_this_method": false}, "notes_on_the_results": {"notes": ["Every transition is moved up by 0.90 eV, which makes the least direct gap 1.36 eV, as in HSE06. The band gap in HSE06 is 1.22 eV, and without phonons nothing is absorbed between the two.", "The transition across r²SCAN+U+rVV10's least direct gap is forbidden or nearly so: its Kane energy 2|p|²/m is under 0.01 eV. No transition at that point up to 3.0 eV higher has a mean Kane energy of 1 eV.", "The polarisations' onsets lie close together: their spread, from where one reaches 1 per μm to where all do, is 0.06 eV.", "Up to 8 eV, the mean ε₂, smoothed by 0.1 eV, has peaks of 8.7 at 2.7 eV, 9.5 at 4.9 eV and 7.3 at 6.6 eV.", "Light of 589 nm lies above the direct gap, so the index there is the real part of a complex one, which we haven't tested and which can change fast with the wavelength. The mean index doesn't rise from 656 nm to 486, where it is 3.54 and 3.27, so it has no Abbe number.", "Sunlight (AM1.5G) offers 38.9 mA/cm² above the band gap of 1.22 eV, of which a film 500 nm thick on a mirror, with no reflection at its front, absorbs 32.0 by direct transitions. With only the radiative loss of a perfect absorber with that gap, a film's efficiency would be 27.2%. That is as uncertain as the absorption near the edge.", "The shift exceeds the gap that it corrects, so the strength of the absorption near the edge is uncertain. Where that absorption is strong, the index is uncertain too, even at long wavelengths. In a magnet one shift for all transitions is crude, and those within an ion's own shell, which colour many such crystals, are missing. Its magnetic order, with its orbitals, has less symmetry than the given structure, and so adds to any difference between polarisations. Domains, or warmth, would average that part out. Local fields would lower the index and the absorption most for light polarised perpendicular to its layers. In our tests on four layered semiconductors, that index less the one within the layers was 0.2 to 0.6 too high, so a large birefringence may be half the real one, and a small one many times too small or of the wrong sign.", "The order of its spins splits polarisations that the given structure makes alike, so the spread of the onsets is unsure, and the birefringence may owe something to that order.", "The remaining notes are on the crystal's structure and ground state.", "The magnetic order is undecided, since the states that were compared may fill their orbitals differently.", "In its magnetic order, a distortion strains the crystal by up to 1.0% and shifts atoms by up to 0.05 Å, which is averaged out in the structure that is given.", "The crystal has moments on Cu, which has no U, and in our tests on such compounds so narrow a gap in r²SCAN+U+rVV10 was typically a seventh of HSE06's."]}, "run_times": {"this_property": ["HSE06 single point with band energies (18 atoms, 40 k-points, bands at 7 k-points, spin-polarised): 39 s on 16 vCPUs (AMD EPYC).", "r²SCAN+U+rVV10 single point with independent-particle optics (18 atoms, 224 k-points, 112-point k-mesh for the optics, 150 bands, k·p interpolation between the k-points, spin-polarised): 66 s on 16 vCPUs (AMD EPYC).", "r²SCAN+U+rVV10 single point with independent-particle optics (18 atoms, 224 k-points, 1 k-point for the optics, 41 empty bands, spin-polarised): 55 s on 16 vCPUs (AMD EPYC).", "Together these used 43 vCPU-minutes."]}}